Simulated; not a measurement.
{"formula": "Ba5PtSe4", "space_group": "I4/mmm", "property": "lattice thermal conductivity", "of": {"temperature_K": 300}, "method": {"name": "the phonons' Boltzmann equation with three-phonon, four-phonon and isotope scattering, and wave-like tunnelling between branches, on forces from r²SCAN+rVV10", "program": "The DFT code, phono3py 4.13 and FourPhonon 1.3, with our own scripts for the force constants", "known_error": "In our test of r²SCAN near 300 K on 44 crystals that are bonded in three dimensions, it lay typically 13% above single crystals' measured values and 50% above polycrystals', and one in ten was off by a factor of 2."}, "notes": ["The crystal is taken as perfectly ordered, and any mixing of its elements on one kind of site, as in a solid solution, would usually lower the conductivity, and greatly if their masses differ widely.", "The conductivity is a mean over directions, for the perfect lattice as it is at 0 K, whether or not that survives to this temperature.", "The force constants were fitted to the forces in 82 randomly displaced supercells, with Born charges found by perturbation theory with r²SCAN.", "The strongest bonds set the cubic forces' share, which says little of a loosely held atom.", "The carriers' medians are weighted by the heat that each mode carries, and that of the free path needn't be the product of the other two. These medians follow whichever modes still carry the heat, so more scattering can raise them.", "The carriers' speed along a direction is only its part that way, and the figures that name no direction are of the mean.", "Branches are counted from the lowest at each wavevector.", "The phonons' mesh has 1,014 wavevectors, and a listed mode's share of the heat is that of all its equivalent wavevectors together. The modes nearest Γ also stand for the longer waves that the mesh misses, so their shares, and those of the lowest frequencies, depend on the mesh. The four-phonon rates are sampled at random, so the lifetime and share of a mode that is scattered mostly that way can be far off.", "Tunnelling between branches is in the conductivity, and is left out of the shares of the heat and of the medians.", "An element's sites are numbered in the order in which the structure lists them.", "Wavevectors q are in the reciprocal axes of the conventional cell.", "The values leave out spin–orbit coupling.", "The remaining notes are on the crystal's structure and ground state.", "The gap in r²SCAN+rVV10 is typically 20 to 30% too narrow, by our tests.", "With spin–orbit coupling a gap in r²SCAN+rVV10 is usually too narrow, so it needn't be nearer the real one than the gap without."], "values": {"conductivity_W_per_m_K": 4.0, "conductivity_by_axis_W_per_m_K": {"a": 4.8, "b": 4.8, "c": 2.2}, "isotopically_pure_conductivity_W_per_m_K": 4.0, "conductivity_in_100_nm_grains_W_per_m_K": 2.9, "conductivity_by_axis_within_one_100_nm_grain_W_per_m_K": {"a": 3.6, "b": 3.6, "c": 1.5}, "frequency_below_which_heat_is_carried_in_100_nm_grains_cm-1": {"50%": 59, "90%": 101}, "percent_of_heat_by_the_lowest_three_branches_in_100_nm_grains": 28, "lattice_thermal_diffusivity_mm2_per_s": 3.5, "isochoric_heat_capacity_MJ_per_m3_K": 1.15, "heat_carriers": {"median_free_path_nm": 24, "median_speed_km_per_s": 1.5, "median_lifetime_ps": 15, "percent_of_heat_capacity_that_carries_half_the_heat": 5.7}, "heat_carriers_along_the_best_direction": {"median_speed_km_per_s": 1.2, "median_lifetime_ps": 14, "percent_of_heat_capacity_that_carries_half_the_heat": 3.8}, "heat_carriers_along_the_worst_direction": {"median_speed_km_per_s": 1.3, "median_lifetime_ps": 24, "percent_of_heat_capacity_that_carries_half_the_heat": 0.7}, "frequency_below_which_heat_is_carried_cm-1": {"50%": 52, "90%": 97}, "percent_of_heat_by_frequency_cm-1": {"0 to 20": 16, "20 to 40": 22, "40 to 60": 24, "60 to 80": 17, "80 to 100": 14, "100 to 120": 4, "over 120": 4}, "percent_of_heat_by_branch": {"1": 17, "2": 13, "3": 10, "4": 5, "5": 7, "6": 4, "7 to 30": 46}, "modes_that_carry_the_most_heat": [{"branch": 1, "at": "q = (1/13, 0, 0)", "equivalent_wavevectors": 4, "frequency_cm-1": 9, "speed_km_per_s": 1.6, "lifetime_ps": 340, "percent_of_heat": 2.4}, {"branch": 3, "at": "q = (1/13, 0, 1/3)", "equivalent_wavevectors": 8, "frequency_cm-1": 21, "speed_km_per_s": 2.9, "lifetime_ps": 68, "percent_of_heat": 2.3}, {"branch": 1, "at": "q = (1/13, 1/13, 1/3)", "equivalent_wavevectors": 8, "frequency_cm-1": 13, "speed_km_per_s": 1.5, "lifetime_ps": 190, "percent_of_heat": 1.5}, {"branch": 3, "at": "q = (1/13, 0, 0)", "equivalent_wavevectors": 4, "frequency_cm-1": 19, "speed_km_per_s": 3.1, "lifetime_ps": 51, "percent_of_heat": 1.3}, {"branch": 2, "at": "q = (1/13, 1/13, 0)", "equivalent_wavevectors": 4, "frequency_cm-1": 13, "speed_km_per_s": 1.6, "lifetime_ps": 230, "percent_of_heat": 1.1}, {"branch": 2, "at": "q = (0, 0, 1/3)", "equivalent_wavevectors": 2, "frequency_cm-1": 6, "speed_km_per_s": 1.6, "lifetime_ps": 550, "percent_of_heat": 0.9}, {"branch": 1, "at": "q = (0, 0, 1/3)", "equivalent_wavevectors": 2, "frequency_cm-1": 6, "speed_km_per_s": 1.6, "lifetime_ps": 550, "percent_of_heat": 0.9}, {"branch": 1, "at": "q = (1/13, 1/13, 0)", "equivalent_wavevectors": 4, "frequency_cm-1": 12, "speed_km_per_s": 1.5, "lifetime_ps": 210, "percent_of_heat": 0.9}], "heat_capacity_weighted_anharmonic_linewidth_percent_of_frequency": 1.2, "cubic_forces_at_classical_thermal_displacements_percent_of_harmonic": 20, "four_phonon_percent_of_heat_carrying_phonons_scattering": 17, "tunnelling_percent_of_conductivity": 3}, "structure": {"cell": {"a": 4.64, "c": 32.767}, "sites": [["Ba", "2a", 0, 0, 0], ["Ba", "4e", 0, 0, 0.1997], ["Ba", "4e", 0, 0, 0.4022], ["Pt", "2b", 0, 0, 0.5], ["Se", "4e", 0, 0, 0.0994], ["Se", "4e", 0, 0, 0.3009]], "relaxed_in": "r²SCAN+rVV10", "starting_structure": "a calculated one from the Alexandria database"}, "ground_state": {"method": "r²SCAN+rVV10", "program": "dft", "energy_above_hull_meV_per_atom": 42, "magnetic_order": "none"}, "notes_on_the_results": {"notes": ["The conductivity would be 26% higher without four-phonon scattering, and 2% lower in the relaxation-time approximation.", "Our own correction for the longest sound waves, which phono3py's mesh samples poorly, gives 5% of the conductivity.", "The grains' walls are taken to scatter every phonon. The conductivity in grains includes 0.13 W/(m K) of tunnelling, which was calculated again with the walls' scattering added to the modes' widths. The values by axis within one grain include tunnelling.", "Tunnelling isn't calculated again for the mean values without four-phonon scattering and with one isotope of each element, but is held at 0.12 W/(m K).", "By the fitted force constants, the lowest optical mode at Γ is 27 cm⁻¹, moving the atoms mostly perpendicular to c, with 50% of its kinetic energy on Ba (27% on Ba2 and 23% on Ba1), 35% on Pt and 15% on Se (15% on Se2); and the lowest mode of the waves that double the cell, at the zone-boundary point q = (0, 0, 1), is 15 cm⁻¹, moving the atoms mostly perpendicular to c, with 50% of its kinetic energy on Ba (24% on Ba1 and 23% on Ba3), 35% on Pt and 15% on Se (13% on Se1). Under 40 cm⁻¹ the fit can be off by tens of cm⁻¹, and can hide a weak instability. A mode can be low because its atoms are heavy, so these shares needn't show which atom is held most loosely.", "A separate calculation of its harmonic spectrum, by frozen waves, found no imaginary mode at its own wavevectors."]}, "run_times": {"this_property": ["Drawing of randomly displaced supercells: 1 s on 4 vCPUs (AMD EPYC).", "r²SCAN+rVV10 single point, 86 runs: from 5 s (30 atoms, 6 k-points) to 41 s (50 atoms, 18 k-points) on 16 vCPUs (AMD EPYC), summing to 17 min.", "r²SCAN DFPT permittivity and Born charges with their ground state (10 atoms, 49 k-points, 200-point k-mesh for the density and further k-points of its own for the field's response): 43 s on 16 vCPUs (AMD EPYC).", "phono3py and FourPhonon, phonon Boltzmann transport with three-phonon scattering and randomly sampled four-phonon processes, after a fit of force constants to given forces (10 atoms, 1,014 three-phonon q-points): 3.9 min on 16 vCPUs (AMD EPYC).", "Together these used 5.9 vCPU-hours."]}}